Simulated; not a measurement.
{"series": "ZrO2 with n Ga on cation sites and n V on cation sites, in a cell of 32 formula units, stress-free", "what_changes": "the number n", "about": "These values are gathered from the members' own records, and the series may have further members that aren't given here. A pair of members is compared in the methods that have both. The methods disagree on it if two put it in opposite orders, each by more than any stated margin, and it's otherwise too close to tell if one is within that margin. Signs are counted likewise. A percentage is null where the mean size is within the margin. Agreement between methods doesn't show that they're right.", "quantities": [{"quantity": "the monoclinic (P2₁/c) phase's energy over the polar phase's, in meV per formula unit", "methods_and_checks": ["DFT, from structures that the learned potential PET-MAD proposed. Each semilocal functional has its own relaxations, and any other method is a single point on those of r²SCAN+rVV10. The nearest checks against measurements follow, for r²SCAN+rVV10. The tetragonal phase's energy over the monoclinic's at 0 K, against the heats of that change in hot HfO2 and ZrO2: 28% too high on 2 values (mark 30%); the change is 98% off. This missed our marks. Whether the dopants with which one lab found a high remanent polarisation (Y, La, Sr, Ba, Nd, Sm and Er) favour polar over monoclinic HfO2, at 6.25%, more than those with a low one (Al, Ga, In, Mg, Co and Ni): 42 of 42 pairs go the right way. This met our marks. The order within either group wasn't tested. Which way HfO2's phases move with more Y, Sr, Ba, Mg or Ce, against experiment: 5 of 6 go the right way. This met our marks. The wrong one is Mg's."], "members": [{"member": "n = 0 (Zr32O64)", "r²SCAN+rVV10": -34.2, "r²SCAN": -50.4, "PBEsol": -52.7, "LDA": -39.5, "HSE06": -62.7, "RPA@r²SCAN": -39.3}, {"member": "n = 1 (Zr30GaVO64)", "r²SCAN+rVV10": -30.0, "r²SCAN": -44.6, "PBEsol": -47.4, "LDA": -36.3, "HSE06": -57.4}, {"member": "n = 2 (Zr28Ga2V2O64)", "note": "No value, as the polar phase relaxed to a structure nearer to the tetragonal phase."}, {"member": "n = 3 (Zr26Ga3V3O64)", "note": "The polar phase isn't kept in LDA. Its own record lists a doubt. The cell that is listed as the polar phase is strongly distorted, and lies 27% of the way to the tetragonal phase.", "r²SCAN": -41.0, "PBEsol": -40.0, "HSE06": -52.9}]}, {"quantity": "the tetragonal (P4₂/nmc) phase's energy over the polar phase's, in meV per formula unit", "methods_and_checks": ["DFT, from structures that the learned potential PET-MAD proposed. Each semilocal functional has its own relaxations, and any other method is a single point on those of r²SCAN+rVV10. The nearest checks against measurements follow, for r²SCAN+rVV10. The tetragonal phase's energy over the monoclinic's at 0 K, against the heats of that change in hot HfO2 and ZrO2: 28% too high on 2 values (mark 30%); the change is 98% off. This missed our marks. Whether the dopants with which one lab found a high remanent polarisation (Y, La, Sr, Ba, Nd, Sm and Er) favour polar over monoclinic HfO2, at 6.25%, more than those with a low one (Al, Ga, In, Mg, Co and Ni): 42 of 42 pairs go the right way. This met our marks. The order within either group wasn't tested. Which way HfO2's phases move with more Y, Sr, Ba, Mg or Ce, against experiment: 5 of 6 go the right way. This met our marks. The wrong one is Mg's."], "members": [{"member": "n = 0 (Zr32O64)", "r²SCAN+rVV10": 26.8, "r²SCAN": 30.4, "PBEsol": 26.0, "LDA": 10.1, "HSE06": 31.7, "RPA@r²SCAN": 24.3}, {"member": "n = 1 (Zr30GaVO64)", "r²SCAN+rVV10": -9.2, "r²SCAN": -4.6, "PBEsol": -6.5, "LDA": -22.0, "HSE06": -4.3}, {"member": "n = 2 (Zr28Ga2V2O64)", "note": "No value, as the polar phase relaxed to a structure nearer to the tetragonal phase."}, {"member": "n = 3 (Zr26Ga3V3O64)", "note": "The polar phase isn't kept in LDA. Its own record lists a doubt. The cell that is listed as the polar phase is strongly distorted, and lies 27% of the way to the tetragonal phase. The cell that is listed as tetragonal is so only on average. It has distorted with the cell's own period, and only 46% of the Hf and Zr that could have eight bonds keep them. An undistorted tetragonal phase would lie higher.", "r²SCAN": -45.1, "PBEsol": -40.1, "HSE06": -47.3}]}, {"quantity": "the polar phase's gap, in eV", "methods_and_checks": ["DFT, from structures that the learned potential PET-MAD proposed. Each semilocal functional has its own relaxations, and any other method is a single point on those of r²SCAN+rVV10. The gap counts a defect's level. The nearest checks against measurements follow. The HSE06 gap, against a film of Hf0.5Zr0.5O2: 6% too high on 1 value (mark 10%). This met our marks."], "members": [{"member": "n = 0 (Zr32O64)", "r²SCAN+rVV10": 4.4, "r²SCAN": 4.4, "PBEsol": 3.87, "LDA": 3.9, "HSE06": 5.52, "G₀W₀@r²SCAN": 5.76}, {"member": "n = 1 (Zr30GaVO64)", "r²SCAN+rVV10": 2.07, "r²SCAN": 2.15, "PBEsol": 1.78, "LDA": 1.72, "HSE06": 3.23}, {"member": "n = 2 (Zr28Ga2V2O64)", "note": "No value, as the polar phase relaxed to a structure nearer to the tetragonal phase."}, {"member": "n = 3 (Zr26Ga3V3O64)", "note": "The polar phase isn't kept in LDA. Its own record lists a doubt. The cell that is listed as the polar phase is strongly distorted, and lies 27% of the way to the tetragonal phase.", "r²SCAN+rVV10": 2.24, "r²SCAN": 2.32, "PBEsol": 2.0, "HSE06": 3.39}], "agreement": {"margin": 0.03, "all methods": {"on_each_member's_sign": {"agree": 3, "disagree": 0}, "on_each_pair's_order": {"agree": 3, "disagree": 0}}, "r²SCAN against r²SCAN+rVV10": {"on_each_member's_sign": {"agree": 3, "disagree": 0}, "on_each_pair's_order": {"agree": 3, "disagree": 0}, "mean_difference": 0.0533, "mean_absolute_difference_as_percent_of_the_mean_size": 1.8, "mean_absolute_difference_in_changes_between_members_as_percent_of_their_mean_size": 3.4}, "PBEsol against r²SCAN+rVV10": {"on_each_member's_sign": {"agree": 3, "disagree": 0}, "on_each_pair's_order": {"agree": 3, "disagree": 0}, "mean_difference": -0.353, "mean_absolute_difference_as_percent_of_the_mean_size": 12.2, "mean_absolute_difference_in_changes_between_members_as_percent_of_their_mean_size": 12.4}, "HSE06 against r²SCAN+rVV10": {"on_each_member's_sign": {"agree": 3, "disagree": 0}, "on_each_pair's_order": {"agree": 3, "disagree": 0}, "mean_difference": 1.14, "mean_absolute_difference_as_percent_of_the_mean_size": 39.4, "mean_absolute_difference_in_changes_between_members_as_percent_of_their_mean_size": 1.7}, "LDA against r²SCAN+rVV10": {"on_each_member's_sign": {"agree": 2, "disagree": 0}, "on_each_pair's_order": {"agree": 1, "disagree": 0}, "mean_difference": -0.425, "mean_absolute_difference_as_percent_of_the_mean_size": 13.1, "mean_absolute_difference_in_changes_between_members_as_percent_of_their_mean_size": 6.4}}}, {"quantity": "the barrier to uniform reversal by the tetragonal structure, in meV per formula unit", "methods_and_checks": ["DFT, from structures that the learned potential PET-MAD proposed. Each semilocal functional has its own relaxations, and any other method is a single point on those of r²SCAN+rVV10. A barrier is its top over the starting state, so it leaves out the larger climb from any lower structure on the way. Barriers have no measured values. The nearest checks against measurements follow, for r²SCAN+rVV10. The steepest slope of a uniform reversal's energy against its polarisation, on the route where it's least, against the coercive fields along c of (111) HfO2 films with Ce, Y or Zr: 7.7 times as large on 5 values (mark 50%). This missed our marks. Films switch by nuclei and moving walls."], "members": [{"member": "n = 0 (Zr32O64)", "r²SCAN+rVV10": 42.2, "r²SCAN": 40.8, "PBEsol": 41.5, "LDA": 39.0, "HSE06": 41.1, "RPA@r²SCAN": 45.6}, {"member": "n = 1 (Zr30GaVO64)", "r²SCAN+rVV10": 18.6, "r²SCAN": 17.0, "PBEsol": 20.1, "LDA": 21.2, "HSE06": 16.6}, {"member": "n = 2 (Zr28Ga2V2O64)", "note": "No value, as the polar phase relaxed to a structure nearer to the tetragonal phase."}, {"member": "n = 3 (Zr26Ga3V3O64)", "note": "No value, as the reversed state relaxed to a structure nearer to the tetragonal phase."}], "agreement": {"margin": 2.0, "all methods": {"on_each_member's_sign": {"agree": 2, "disagree": 0}, "on_each_pair's_order": {"agree": 1, "disagree": 0}}, "r²SCAN against r²SCAN+rVV10": {"on_each_member's_sign": {"agree": 2, "disagree": 0}, "on_each_pair's_order": {"agree": 1, "disagree": 0}, "mean_difference": -1.5, "mean_absolute_difference_as_percent_of_the_mean_size": 4.9, "mean_absolute_difference_in_changes_between_members_as_percent_of_their_mean_size": 0.8}, "PBEsol against r²SCAN+rVV10": {"on_each_member's_sign": {"agree": 2, "disagree": 0}, "on_each_pair's_order": {"agree": 1, "disagree": 0}, "mean_difference": 0.4, "mean_absolute_difference_as_percent_of_the_mean_size": 3.6, "mean_absolute_difference_in_changes_between_members_as_percent_of_their_mean_size": 9.3}, "LDA against r²SCAN+rVV10": {"on_each_member's_sign": {"agree": 2, "disagree": 0}, "on_each_pair's_order": {"agree": 1, "disagree": 0}, "mean_difference": -0.3, "mean_absolute_difference_as_percent_of_the_mean_size": 9.5, "mean_absolute_difference_in_changes_between_members_as_percent_of_their_mean_size": 24.6}, "HSE06 against r²SCAN+rVV10": {"on_each_member's_sign": {"agree": 2, "disagree": 0}, "on_each_pair's_order": {"agree": 1, "disagree": 0}, "mean_difference": -1.55, "mean_absolute_difference_as_percent_of_the_mean_size": 5.1, "mean_absolute_difference_in_changes_between_members_as_percent_of_their_mean_size": 3.8}}}, {"quantity": "the barrier to uniform reversal across the cation planes, in meV per formula unit", "methods_and_checks": ["DFT, from structures that the learned potential PET-MAD proposed. Each semilocal functional has its own relaxations, and any other method is a single point on those of r²SCAN+rVV10. A barrier is its top over the starting state, so it leaves out the larger climb from any lower structure on the way. Barriers have no measured values. The nearest checks against measurements follow, for r²SCAN+rVV10. The steepest slope of a uniform reversal's energy against its polarisation, on the route where it's least, against the coercive fields along c of (111) HfO2 films with Ce, Y or Zr: 7.7 times as large on 5 values (mark 50%). This missed our marks. Films switch by nuclei and moving walls."], "members": [{"member": "n = 0 (Zr32O64)", "r²SCAN+rVV10": 129.1, "r²SCAN": 142.4, "PBEsol": 134.8, "LDA": 130.7, "HSE06": 163.8, "RPA@r²SCAN": 144.0}, {"member": "n = 1 (Zr30GaVO64)", "r²SCAN+rVV10": 124.5, "r²SCAN": 141.1, "PBEsol": 127.8, "LDA": 119.6, "HSE06": 163.1}, {"member": "n = 2 (Zr28Ga2V2O64)", "note": "No value, as the polar phase relaxed to a structure nearer to the tetragonal phase."}, {"member": "n = 3 (Zr26Ga3V3O64)", "note": "No value, as the reversed state relaxed to a structure nearer to the tetragonal phase."}], "agreement": {"margin": 2.0, "all methods": {"on_each_member's_sign": {"agree": 2, "disagree": 0}, "on_each_pair's_order": {"agree": 0, "disagree": 0, "too_close_to_tell": 1}}, "r²SCAN against r²SCAN+rVV10": {"on_each_member's_sign": {"agree": 2, "disagree": 0}, "on_each_pair's_order": {"agree": 0, "disagree": 0, "too_close_to_tell": 1}, "mean_difference": 15.0, "mean_absolute_difference_as_percent_of_the_mean_size": 11.8, "mean_absolute_difference_in_changes_between_members_as_percent_of_their_mean_size": 71.7}, "PBEsol against r²SCAN+rVV10": {"on_each_member's_sign": {"agree": 2, "disagree": 0}, "on_each_pair's_order": {"agree": 1, "disagree": 0}, "mean_difference": 4.5, "mean_absolute_difference_as_percent_of_the_mean_size": 3.5, "mean_absolute_difference_in_changes_between_members_as_percent_of_their_mean_size": 52.2}, "LDA against r²SCAN+rVV10": {"on_each_member's_sign": {"agree": 2, "disagree": 0}, "on_each_pair's_order": {"agree": 1, "disagree": 0}, "mean_difference": -1.65, "mean_absolute_difference_as_percent_of_the_mean_size": 2.6, "mean_absolute_difference_in_changes_between_members_as_percent_of_their_mean_size": 141.3}, "HSE06 against r²SCAN+rVV10": {"on_each_member's_sign": {"agree": 2, "disagree": 0}, "on_each_pair's_order": {"agree": 0, "disagree": 0, "too_close_to_tell": 1}, "mean_difference": 36.7, "mean_absolute_difference_as_percent_of_the_mean_size": 28.9, "mean_absolute_difference_in_changes_between_members_as_percent_of_their_mean_size": 84.8}}}, {"quantity": "the barrier on the lowest free path found, in meV per formula unit", "methods_and_checks": ["DFT, from structures that the learned potential PET-MAD proposed. Each semilocal functional has its own relaxations, and any other method is a single point on those of r²SCAN+rVV10. A barrier is its top over the starting state, so it leaves out the larger climb from any lower structure on the way. On a free path the rows of atoms needn't reverse in step, so its barrier depends on the cell's size. The main method is r²SCAN+rVV10. The other methods have only the saddle that is highest in the main one. Barriers have no measured values. The nearest checks against measurements follow, for r²SCAN+rVV10. The steepest slope of a uniform reversal's energy against its polarisation, on the route where it's least, against the coercive fields along c of (111) HfO2 films with Ce, Y or Zr: 7.7 times as large on 5 values (mark 50%). This missed our marks. Films switch by nuclei and moving walls."], "members": [{"member": "n = 0 (Zr32O64)", "note": "Its rows are in step at its top.", "r²SCAN+rVV10": 42.2, "r²SCAN": 40.8, "PBEsol": 41.6, "LDA": 38.3, "HSE06": 40.9}, {"member": "n = 1 (Zr30GaVO64)", "r²SCAN+rVV10": 9.2, "r²SCAN": 8.7, "PBEsol": 11.1, "LDA": 8.8, "HSE06": 8.5}, {"member": "n = 2 (Zr28Ga2V2O64)", "note": "No value, as the polar phase relaxed to a structure nearer to the tetragonal phase."}, {"member": "n = 3 (Zr26Ga3V3O64)", "note": "No value, for a reason that its own record gives."}], "agreement": {"margin": 2.0, "all methods": {"on_each_member's_sign": {"agree": 2, "disagree": 0}, "on_each_pair's_order": {"agree": 1, "disagree": 0}}, "r²SCAN against r²SCAN+rVV10": {"on_each_member's_sign": {"agree": 2, "disagree": 0}, "on_each_pair's_order": {"agree": 1, "disagree": 0}, "mean_difference": -0.95, "mean_absolute_difference_as_percent_of_the_mean_size": 3.7, "mean_absolute_difference_in_changes_between_members_as_percent_of_their_mean_size": 2.7}, "PBEsol against r²SCAN+rVV10": {"on_each_member's_sign": {"agree": 2, "disagree": 0}, "on_each_pair's_order": {"agree": 1, "disagree": 0}, "mean_difference": 0.65, "mean_absolute_difference_as_percent_of_the_mean_size": 4.9, "mean_absolute_difference_in_changes_between_members_as_percent_of_their_mean_size": 7.6}, "LDA against r²SCAN+rVV10": {"on_each_member's_sign": {"agree": 2, "disagree": 0}, "on_each_pair's_order": {"agree": 1, "disagree": 0}, "mean_difference": -2.15, "mean_absolute_difference_as_percent_of_the_mean_size": 8.4, "mean_absolute_difference_in_changes_between_members_as_percent_of_their_mean_size": 10.6}, "HSE06 against r²SCAN+rVV10": {"on_each_member's_sign": {"agree": 2, "disagree": 0}, "on_each_pair's_order": {"agree": 1, "disagree": 0}, "mean_difference": -1.0, "mean_absolute_difference_as_percent_of_the_mean_size": 3.9, "mean_absolute_difference_in_changes_between_members_as_percent_of_their_mean_size": 1.8}}}, {"quantity": "the polarisation that reverses by the tetragonal structure, in μC/cm²", "methods_and_checks": ["DFT, from structures that the learned potential PET-MAD proposed. Each semilocal functional has its own relaxations, and any other method is a single point on those of r²SCAN+rVV10. The nearest checks against measurements follow, for r²SCAN+rVV10. The polarisation by the tetragonal route, against spontaneous ones inferred from Y-doped HfO2 films: 12% off on 3 values (mark 20%). This met our marks. That polarisation, against √3 times the remanent one of (111) HfO2 films with Ce, Y or Zr: 2.1 times as large on 5 values (mark 20%); the changes are 46% off; 2 of 2 go the right way. This missed our marks. A remanent value counts only the part of a film that is polar and switches."], "members": [{"member": "n = 0 (Zr32O64)", "r²SCAN+rVV10": 53.7, "r²SCAN": 51.7, "PBEsol": 54.5, "LDA": 56.4}, {"member": "n = 1 (Zr30GaVO64)", "r²SCAN+rVV10": 46.1, "r²SCAN": 43.2, "PBEsol": 47.6, "LDA": 50.6}, {"member": "n = 2 (Zr28Ga2V2O64)", "note": "No value, as the polar phase relaxed to a structure nearer to the tetragonal phase."}, {"member": "n = 3 (Zr26Ga3V3O64)", "note": "No value, as the reversed state relaxed to a structure nearer to the tetragonal phase."}], "agreement": {"margin": 0.3, "all methods": {"on_each_member's_sign": {"agree": 2, "disagree": 0}, "on_each_pair's_order": {"agree": 1, "disagree": 0}}, "r²SCAN against r²SCAN+rVV10": {"on_each_member's_sign": {"agree": 2, "disagree": 0}, "on_each_pair's_order": {"agree": 1, "disagree": 0}, "mean_difference": -2.45, "mean_absolute_difference_as_percent_of_the_mean_size": 4.9, "mean_absolute_difference_in_changes_between_members_as_percent_of_their_mean_size": 11.8}, "PBEsol against r²SCAN+rVV10": {"on_each_member's_sign": {"agree": 2, "disagree": 0}, "on_each_pair's_order": {"agree": 1, "disagree": 0}, "mean_difference": 1.15, "mean_absolute_difference_as_percent_of_the_mean_size": 2.3, "mean_absolute_difference_in_changes_between_members_as_percent_of_their_mean_size": 9.2}, "LDA against r²SCAN+rVV10": {"on_each_member's_sign": {"agree": 2, "disagree": 0}, "on_each_pair's_order": {"agree": 1, "disagree": 0}, "mean_difference": 3.6, "mean_absolute_difference_as_percent_of_the_mean_size": 7.2, "mean_absolute_difference_in_changes_between_members_as_percent_of_their_mean_size": 23.7}}}, {"quantity": "the polarisation that reverses across the cation planes, in μC/cm²", "methods_and_checks": ["DFT, from structures that the learned potential PET-MAD proposed. Each semilocal functional has its own relaxations, and any other method is a single point on those of r²SCAN+rVV10. The nearest checks against measurements follow, for r²SCAN+rVV10. The polarisation by the tetragonal route, against spontaneous ones inferred from Y-doped HfO2 films: 12% off on 3 values (mark 20%). This met our marks. That polarisation, against √3 times the remanent one of (111) HfO2 films with Ce, Y or Zr: 2.1 times as large on 5 values (mark 20%); the changes are 46% off; 2 of 2 go the right way. This missed our marks. A remanent value counts only the part of a film that is polar and switches."], "members": [{"member": "n = 0 (Zr32O64)", "r²SCAN+rVV10": 66.5, "r²SCAN": 67.8, "PBEsol": 66.2, "LDA": 66.1}, {"member": "n = 1 (Zr30GaVO64)", "r²SCAN+rVV10": 74.2, "r²SCAN": 76.3, "PBEsol": 73.3, "LDA": 72.4}, {"member": "n = 2 (Zr28Ga2V2O64)", "note": "No value, as the polar phase relaxed to a structure nearer to the tetragonal phase."}, {"member": "n = 3 (Zr26Ga3V3O64)", "note": "No value, as the reversed state relaxed to a structure nearer to the tetragonal phase."}], "agreement": {"margin": 0.3, "all methods": {"on_each_member's_sign": {"agree": 2, "disagree": 0}, "on_each_pair's_order": {"agree": 1, "disagree": 0}}, "r²SCAN against r²SCAN+rVV10": {"on_each_member's_sign": {"agree": 2, "disagree": 0}, "on_each_pair's_order": {"agree": 1, "disagree": 0}, "mean_difference": 1.7, "mean_absolute_difference_as_percent_of_the_mean_size": 2.4, "mean_absolute_difference_in_changes_between_members_as_percent_of_their_mean_size": 10.4}, "PBEsol against r²SCAN+rVV10": {"on_each_member's_sign": {"agree": 2, "disagree": 0}, "on_each_pair's_order": {"agree": 1, "disagree": 0}, "mean_difference": -0.6, "mean_absolute_difference_as_percent_of_the_mean_size": 0.9, "mean_absolute_difference_in_changes_between_members_as_percent_of_their_mean_size": 7.8}, "LDA against r²SCAN+rVV10": {"on_each_member's_sign": {"agree": 2, "disagree": 0}, "on_each_pair's_order": {"agree": 1, "disagree": 0}, "mean_difference": -1.1, "mean_absolute_difference_as_percent_of_the_mean_size": 1.6, "mean_absolute_difference_in_changes_between_members_as_percent_of_their_mean_size": 18.2}}}]}